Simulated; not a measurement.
{"formula": "NbIr2Te6", "space_group": "C2/m", "property": "Bader charges", "method": {"name": "r²SCAN+rVV10, with Bader's analysis of the density", "program": "our DFT code", "known_error": "In our tests on over 100 crystals, our DFT code's and VASP's mean charges of an element differed by 0.01 e in the median, and by about 0.3 e at most, in perchlorates, where our DFT code's match a calculation with all the electrons."}, "notes": ["Sites are numbered by element in the order of the structure's list, and are given only where an element's atoms differ by 0.05 e or more.", "A Bader charge is not an oxidation state: in a salt it's usually smaller, and in an alloy it also counts how the atoms share the space.", "Our own script averages the atoms' charges, and gives any maximum of the density on a bond between two like atoms of a non-metal or metalloid to those atoms.", "Electrons between the atoms, as in an electride, count as an atom's unless the density has a maximum there.", "The values leave out spin–orbit coupling."], "structure": {"cell": {"a": 20.224, "b": 3.921, "c": 5.754, "beta": 90.75}, "sites": [["Ir", "4i", 0.3367, 0, 0.4783], ["Nb", "2a", 0, 0, 0], ["Te", "4i", 0.1201, 0, 0.7896], ["Te", "4i", 0.2165, 0, 0.2746], ["Te", "4i", 0.4518, 0, 0.6984]], "relaxed_in": "r²SCAN+rVV10", "starting_structure": "a calculated one from the Open Quantum Materials Database"}, "values": {"mean_charges_e": {"Ir": -0.37, "Nb": 1.18, "Te": -0.07}, "charges_of_unlike_sites_e": {"Te1": -0.14, "Te2": 0.23, "Te3": -0.31}, "mean_basin_volumes_Å3": {"Ir": 20.2, "Nb": 16.0, "Te": 28.6}}, "ground_state": {"method": "r²SCAN+rVV10", "program": "our DFT code", "energy_above_hull_meV_per_atom": 88, "magnetic_order": "none"}, "run_times": {"this_property": ["Our DFT code, r²SCAN+rVV10 single point with Bader charges (9 atoms, 400 k-points): 19 s on 16 vCPUs (Intel Xeon)."]}}